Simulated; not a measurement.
{"material": "BiTeBr on In₂Se₃-tet", "family": "stacked monolayers of unlike semiconductors", "design": {"first": "In2Se3-tet", "second": "BiTeBr"}, "what": "The band offsets of one monolayer on another. The barrier for an electron is the second sheet's conduction edge less the first's, and for a hole the first's valence edge less the second's. Where a sheet's two faces are of different elements, the one named last faces the other sheet. A polar sheet's free structure may be given either way up. No sheet's stability was tested. Structures are Cartesian, in Å.", "method": "The programs are VASP 6.6.1 (our patched build r9) and our DFT code, both without spin polarisation. Each free sheet is relaxed in r²SCAN+rVV10 in VASP, within its structure type, after a rough relaxation in PBEsol. Its band edges against the vacuum are from HSE06 in VASP, plus a shift by spin–orbit coupling. Its r²SCAN edges, which are given for comparison, are also VASP's, without the coupling. For In₂Se₃-tet, the spin–orbit shift is from r²SCAN in VASP. The rise in the vacuum level across In₂Se₃-tet is from HSE06 in VASP, without the coupling. For BiTeBr, the spin–orbit shift is the difference between HSE06's bands with and without the coupling, in our DFT code. That sheet's bands are then interpolated onto a finer k-mesh, with the help of r²SCAN's bands with the coupling, also from our DFT code. The rise in the vacuum level across BiTeBr is from HSE06 in VASP, plus what the coupling adds to it in our DFT code's HSE06. A slightly strained common cell gives the spacing, the binding and the dipole that joining makes, which is added to the offsets. The stack is relaxed in r²SCAN+rVV10 in VASP, with no dipole correction, and then in our DFT code, with a dipole correction, to forces of 0.03 eV/Å. Its binding and dipole are from single points in r²SCAN+rVV10 in our DFT code, with a dipole correction and without spin–orbit coupling. The common cell stands for a twisted or incommensurate stack, on which the spacing and binding depend. The sheets' mixing of states and screening of each other are left out, as are excitons, and an alloy is one ordered cell. The check against measurements used only VASP, with spin–orbit shifts from r²SCAN, so the steps in our DFT code are untested against measurement.", "check_against_measurements": {"summary": "No barrier for electrons was scored against a measurement in this family. Five between dichalcogenides of Mo, W or Pt were missed by 0.07 eV on average (Baranowski 2017, Li 2021, Catanzaro 2023, Zhao 2024, Zhang 2025). The one that was found for another sheet, from MoS₂ into BN, is converted from two measurements for holes that disagree (Xing 2020, Huberich 2026), and the calculation is 1.3 eV under their mean. The barrier for holes failed its check, mostly through doubtful measurements that it missed by up to 2.8 eV, as from WSe₂ into SnS₂ (Zribi 2019). It was 0.4 to 0.5 eV too small into BN from three dichalcogenides (Ulstrup 2019, Sushko 2020, Magorrian 2022), and 0.4 too large from MoSe₂ into PbI₂ (Xiao 2020). From WS₂ into GaS it is 0.97 eV, against 0.58 for stoichiometric GaS and 0.92 for a sulphur-poor film (Lu 2021). The least change below is a guess from those misses. No binding energy was checked.", "properties": {"barrier for electrons": {"bar": "unchecked", "least_change_taken_as_resolved": "0.6 eV"}}, "failed": {"barrier for holes": "an error in a change of 1.12 eV, against a bar of 0.35 and 1.07 for predicting no change, mostly through three doubtful measurements among nine"}}, "caution": "Some of these results are doubtful; see the notes after them.", "first": {"name": "In2Se3-tet", "formula": "In2Se3", "structure_type": "the polar α form, whose octahedral In is nearer the other sheet for oct, and whose tetrahedral In for tet", "edges_against_the_facing_vacuum_eV": {"r2SCAN": {"valence": -5.31, "conduction": -4.104}, "HSE06": {"valence": -5.556, "conduction": -3.999}, "HSE06_with_spin_orbit_shift": {"valence": -5.501, "conduction": -3.997}}, "edges_in_this_cell's_zone": ["Γ", "Γ"], "gap_eV": 1.504, "least_direct_gap_eV": 1.504, "vacuum_rise_from_far_to_facing_side_eV": -1.433, "before_relaxing": {"symbols": ["Se", "In", "Se", "In", "Se"], "cell": [[4.0348, 0.0, 0.0], [-2.0174, 3.494239, 0.0], [0.0, 0.0, 20.217328]], "positions": [[0.0, 0.0, 7.0], [0.0, 2.329493, 8.199109], [0.0, 2.329493, 10.819109], [2.0174, 1.164746, 12.018218], [0.0, 0.0, 13.217328]]}, "relaxed": {"symbols": ["Se", "In", "Se", "In", "Se"], "cell": [[4.032916, 0.0, 0.0], [-2.016458, 3.492607, 0.0], [0.0, 0.0, 20.744168]], "positions": [[0.0, 0.0, 7.0], [-0.0, 2.328405, 8.237844], [-0.0, 2.328405, 10.748834], [2.016458, 1.164202, 12.42927], [0.0, 0.0, 13.744168]]}}, "second": {"name": "BiTeBr", "formula": "BiTeBr", "structure_type": "octahedra, like CdI₂", "edges_against_the_facing_vacuum_eV": {"r2SCAN": {"valence": -6.791, "conduction": -4.794}, "HSE06": {"valence": -7.059, "conduction": -4.787}, "HSE06_with_spin_orbit_shift": {"valence": -6.918, "conduction": -5.692}}, "edges_in_this_cell's_zone": ["0.24 Å⁻¹ from Γ", "Γ"], "gap_eV": 1.226, "least_direct_gap_eV": 1.325, "vacuum_rise_from_far_to_facing_side_eV": 1.069, "before_relaxing": {"symbols": ["Br", "Bi", "Te"], "cell": [[4.0326, 0.0, 0.0], [-2.0163, 3.492334, 0.0], [0.0, 0.0, 17.483081]], "positions": [[0.0, 2.328223, 7.0], [0.0, 0.0, 8.591157], [2.0163, 1.164111, 10.483081]]}, "relaxed": {"symbols": ["Br", "Bi", "Te"], "cell": [[4.280194, 0.0, 0.0], [-2.140097, 3.706757, 0.0], [0.0, 0.0, 17.579722]], "positions": [[-0.0, 2.471171, 7.0], [-0.0, 0.0, 8.828595], [2.140097, 1.235586, 10.579722]]}}, "alignment": "type III, with the conduction edge of BiTeBr 0.18 eV below the valence edge of In₂Se₃-tet", "barriers_from_first_into_second_eV": {"electron": -1.686, "hole": 1.408}, "stack": {"principal_strains": [[0.0099, 0.0099], [-0.0096, -0.0096]], "spacing_A": 3.411, "rigid_binding_meV_per_A2": 10.45, "rise_of_second_sheet_by_the_dipole_eV": 0.009, "before_relaxing": {"symbols": ["Se", "In", "Se", "In", "Se", "Se", "In", "Se", "In", "Se", "Se", "In", "Se", "In", "Se", "Se", "In", "Se", "In", "Se", "Se", "In", "Se", "In", "Se", "Se", "In", "Se", "In", "Se", "Se", "In", "Se", "In", "Se", "Se", "In", "Se", "In", "Se", "Se", "In", "Se", "In", "Se", "Se", "In", "Se", "In", "Se", "Se", "In", "Se", "In", "Se", "Se", "In", "Se", "In", "Se", "Se", "In", "Se", "In", "Se", "Br", "Bi", "Te", "Br", "Bi", "Te", "Br", "Bi", "Te", "Br", "Bi", "Te", "Br", "Bi", "Te", "Br", "Bi", "Te", "Br", "Bi", "Te", "Br", "Bi", "Te", "Br", "Bi", "Te", "Br", "Bi", "Te", "Br", "Bi", "Te", "Br", "Bi", "Te"], "cell": [[14.684653, 0.0, 0.0], [-7.342325, 12.717282, 0.0], [0.0, 0.0, 27.63589]], "positions": [[-3.388765, 11.73903, 13.744168], [-1.694382, 10.108609, 12.506324], [-1.694382, 10.108609, 9.995334], [-3.95356, 9.456441, 8.314898], [-3.388765, 11.73903, 7.0], [0.564795, 10.760777, 13.744168], [2.259178, 9.130356, 12.506324], [2.259178, 9.130356, 9.995334], [0.0, 8.478189, 8.314898], [0.564795, 10.760777, 7.0], [4.518355, 9.782525, 13.744168], [6.212738, 8.152104, 12.506324], [6.212738, 8.152104, 9.995334], [3.953561, 7.499936, 8.314898], [4.518355, 9.782525, 7.0], [8.471916, 8.804272, 13.744168], [10.166299, 7.173851, 12.506324], [10.166299, 7.173851, 9.995334], [7.907121, 6.521684, 8.314898], [8.471916, 8.804272, 7.0], [-2.259177, 7.82602, 13.744168], [-0.564794, 6.195599, 12.506324], [-0.564794, 6.195599, 9.995334], [-2.823972, 5.543431, 8.314898], [-2.259177, 7.82602, 7.0], [1.694383, 6.847767, 13.744168], [3.388767, 5.217346, 12.506324], [3.388767, 5.217346, 9.995334], [1.129589, 4.565179, 8.314898], [1.694383, 6.847767, 7.0], [5.647944, 5.869515, 13.744168], [7.342327, 4.239094, 12.506324], [7.342327, 4.239094, 9.995334], [5.083149, 3.586926, 8.314898], [5.647944, 5.869515, 7.0], [9.601504, 4.891262, 13.744168], [11.295887, 3.260841, 12.506324], [11.295887, 3.260841, 9.995334], [9.036709, 2.608674, 8.314898], [9.601504, 4.891262, 7.0], [-1.129588, 3.91301, 13.744168], [0.564795, 2.282589, 12.506324], [0.564795, 2.282589, 9.995334], [12.990269, 1.630421, 8.314898], [-1.129588, 3.91301, 7.0], [2.823972, 2.934757, 13.744168], [4.518355, 1.304336, 12.506324], [4.518355, 1.304336, 9.995334], [2.259177, 0.652169, 8.314898], [2.823972, 2.934757, 7.0], [6.777532, 1.956505, 13.744168], [8.471915, 0.326084, 12.506324], [8.471915, 0.326084, 9.995334], [-1.129588, 12.391198, 8.314898], [6.777532, 1.956505, 7.0], [10.731092, 0.978252, 13.744168], [5.08315, 12.065114, 12.506324], [5.08315, 12.065114, 9.995334], [2.823972, 11.412946, 8.314898], [10.731092, 0.978252, 7.0], [0.0, 0.0, 13.744168], [-5.647942, 11.086861, 12.506324], [-5.647942, 11.086861, 9.995334], [6.777532, 10.434694, 8.314898], [0.0, 0.0, 7.0], [5.204885, 8.648189, 17.056168], [3.981164, 10.767735, 18.884763], [2.757443, 8.648188, 20.63589], [8.876048, 6.528641, 17.056168], [7.652327, 8.648188, 18.884763], [6.428606, 6.528641, 20.63589], [-2.137442, 8.648189, 17.056168], [-3.361162, 10.767735, 18.884763], [-4.584883, 8.648188, 20.63589], [1.533721, 6.528641, 17.056168], [0.310001, 8.648188, 18.884763], [-0.91372, 6.528641, 20.63589], [5.204884, 4.409094, 17.056168], [3.981164, 6.528641, 18.884763], [2.757443, 4.409094, 20.63589], [8.876047, 2.289547, 17.056168], [7.652327, 4.409094, 18.884763], [6.428606, 2.289547, 20.63589], [12.54721, 0.17, 17.056168], [11.32349, 2.289547, 18.884763], [10.099769, 0.17, 20.63589], [-2.137442, 4.409094, 17.056168], [-3.361163, 6.528641, 18.884763], [10.099769, 4.409094, 20.63589], [1.533721, 2.289547, 17.056168], [0.31, 4.409094, 18.884763], [-0.913721, 2.289547, 20.63589], [5.204884, 0.17, 17.056168], [3.981163, 2.289547, 18.884763], [2.757442, 0.17, 20.63589], [1.533722, 10.767736, 17.056168], [7.652326, 0.17, 18.884763], [-0.91372, 10.767735, 20.63589], [-5.808605, 10.767736, 17.056168], [0.31, 0.17, 18.884763], [6.428606, 10.767735, 20.63589]]}, "relaxed": {"symbols": ["Se", "In", "Se", "In", "Se", "Se", "In", "Se", "In", "Se", "Se", "In", "Se", "In", "Se", "Se", "In", "Se", "In", "Se", "Se", "In", "Se", "In", "Se", "Se", "In", "Se", "In", "Se", "Se", "In", "Se", "In", "Se", "Se", "In", "Se", "In", "Se", "Se", "In", "Se", "In", "Se", "Se", "In", "Se", "In", "Se", "Se", "In", "Se", "In", "Se", "Se", "In", "Se", "In", "Se", "Se", "In", "Se", "In", "Se", "Br", "Bi", "Te", "Br", "Bi", "Te", "Br", "Bi", "Te", "Br", "Bi", "Te", "Br", "Bi", "Te", "Br", "Bi", "Te", "Br", "Bi", "Te", "Br", "Bi", "Te", "Br", "Bi", "Te", "Br", "Bi", "Te", "Br", "Bi", "Te", "Br", "Bi", "Te"], "cell": [[14.684653, 0.0, 0.0], [-7.342325, 12.717282, 0.0], [0.0, 0.0, 27.804063]], "positions": [[-3.395277, 11.717125, 13.739013], [-1.721787, 10.094129, 12.48849], [-1.700387, 10.100321, 9.980766], [-3.954815, 9.459703, 8.336518], [-3.397879, 11.747153, 7.050132], [0.535112, 10.756112, 13.690709], [2.253786, 9.158827, 12.470926], [2.253811, 9.135176, 9.964047], [-0.002057, 8.478497, 8.284904], [0.557915, 10.778442, 7.030112], [4.495044, 9.807981, 13.717021], [6.204152, 8.17405, 12.520757], [6.208307, 8.159667, 10.011023], [3.959272, 7.504205, 8.313989], [4.529459, 9.792982, 7.040213], [8.463449, 8.793304, 13.750017], [10.140295, 7.154243, 12.515651], [10.164735, 7.168024, 10.006064], [7.914613, 6.52444, 8.358104], [8.470541, 8.804761, 7.054806], [-2.259942, 7.793484, 13.680925], [-0.558832, 6.17969, 12.461857], [-0.559502, 6.1933, 9.955405], [-2.821656, 5.53735, 8.323202], [-2.27447, 7.82293, 7.0242], [1.699576, 6.862953, 13.653427], [3.413586, 5.220016, 12.490743], [3.392506, 5.223365, 9.98262], [1.130126, 4.563507, 8.305898], [1.703977, 6.846122, 7.01141], [5.650107, 5.892766, 13.733031], [7.342901, 4.237255, 12.54378], [7.342396, 4.240611, 10.032374], [5.08359, 3.59214, 8.352683], [5.66521, 5.868823, 7.050189], [9.610828, 4.875535, 13.751119], [11.304606, 3.255244, 12.525018], [11.302488, 3.259365, 10.014918], [9.03613, 2.605076, 8.367357], [9.595108, 4.881325, 7.058295], [-1.097303, 3.90762, 13.701593], [0.598241, 2.268083, 12.513787], [0.574546, 2.282297, 10.004593], [12.989789, 1.622095, 8.351033], [-1.134127, 3.894821, 7.034501], [2.851123, 2.948449, 13.72569], [4.528881, 1.28845, 12.532733], [4.518951, 1.300537, 10.02206], [2.254918, 0.653878, 8.354888], [2.833875, 2.927314, 7.045116], [6.772259, 1.956816, 13.762889], [8.465169, 0.341604, 12.525916], [8.468077, 0.325945, 10.015696], [-1.137863, 12.395371, 8.344108], [6.777811, 1.963463, 7.063254], [10.724444, 0.983509, 13.750925], [5.089049, 12.092549, 12.528914], [5.082989, 12.070314, 10.018658], [2.821971, 11.411178, 8.332018], [10.727129, 0.980615, 7.057038], [0.00909, 0.005614, 13.756338], [-5.659337, 11.076389, 12.534862], [-5.649759, 11.083474, 10.024203], [6.781234, 10.435344, 8.356191], [0.00067, -0.003958, 7.056881], [5.219861, 8.604611, 17.143042], [3.997942, 10.752004, 18.992193], [2.785355, 8.640115, 20.781956], [8.891693, 6.561821, 17.106795], [7.663985, 8.654683, 18.97292], [6.456947, 6.513331, 20.726824], [-2.104741, 8.692606, 17.17946], [-3.361067, 10.786737, 18.989629], [-4.583765, 8.668645, 20.75681], [1.5096, 6.516792, 17.206655], [0.316516, 8.651766, 19.042872], [-0.93373, 6.52819, 20.786416], [5.16926, 4.390987, 17.111764], [3.9824, 6.51726, 19.000905], [2.755405, 4.390134, 20.76058], [8.885745, 2.285154, 17.080073], [7.652756, 4.411246, 18.922041], [6.430878, 2.299344, 20.69669], [12.549193, 0.139577, 17.114656], [11.321028, 2.282031, 18.94851], [10.099576, 0.169948, 20.724867], [-2.159721, 4.443298, 17.149116], [-3.361712, 6.546271, 18.989271], [10.083496, 4.400152, 20.708112], [1.475733, 2.293471, 17.137486], [0.291294, 4.404144, 19.020163], [-0.94605, 2.266381, 20.755795], [5.210819, 0.181618, 17.112244], [3.9637, 2.287899, 18.959931], [2.74597, 0.185967, 20.753569], [1.57502, 10.730801, 17.163454], [7.658083, 0.169603, 18.948478], [-0.912128, 10.807583, 20.760102], [-5.795453, 10.786005, 17.117431], [0.301956, 0.164347, 18.981431], [6.444689, 10.757788, 20.76267]]}}, "notes_on_the_results": {"warnings": ["Whatever its alignment is said to be, the junction has next to no gap, by HSE06's or r²SCAN's edges or at the k-points of the strained stack. Electrons can then cross between the sheets, which the stack's coarse k-mesh counts badly, so the dipole, the barriers and the type of alignment are unreliable."]}, "run_times": ["HSE06 bands of a free sheet in our DFT code, on 12×12 k-points (3 atoms): 24 s on 16 vCPUs (Intel Xeon).", "HSE06 bands of a free sheet with spin–orbit coupling in our DFT code, on 12×12 k-points (3 atoms): 322 s on 16 vCPUs (AMD EPYC).", "r²SCAN bands of a free sheet with spin–orbit coupling in our DFT code, on 24×24 k-points (3 atoms): 55 s on 16 vCPUs (Intel Xeon).", "relaxation in r²SCAN+rVV10, in our DFT code (101 atoms): 145 s on 16 vCPUs (AMD EPYC).", "single point in r²SCAN+rVV10, in our DFT code, 3 runs (36 to 101 atoms): 43 to 56 s each on 16 vCPUs (AMD EPYC, Intel Xeon)."]}